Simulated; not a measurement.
{"film": "amorphous InGaZnO₄ (cooled at 270 K/ps)", "defect": "two H in an oxygen vacancy", "method": "Plane-wave PAW DFT in VASP 6.6.1, with the potentials In_d, Ga_d_GW, Zn, O and H, at 450 eV, in a periodic amorphous cell of about 72 metal atoms, made self-consistent at the one k-point (¼, ¼, ¼). Each run begins with a rough one in PBEsol, which in a charged cell gives a BRMIX warning, as it starts from neutral atoms. Every run is a single point at a structure that r²SCAN relaxed in our DFT code, in a cell that a learned potential had quenched. A defect's structure is a minimum from a search about one site. It needn't be the lowest there, nor its charge the stable one. The cell has one defect for about 100 O, and a uniform background cancels any charge. Its O are matched to the perfect film's by the least movement, which also names any vacant site, and a distance from the defect is from the nearest of that site and its H. r²SCAN and LAK are meta-GGAs, and HSE06 is a screened hybrid. A quadrupole coupling, as NMR sees it, is C_Q = eQV_zz/h, where V_zz is the largest principal value in size of the electric field gradient at the nucleus, with the atoms at rest and no spin. η is that tensor's asymmetry, from 0 to 1, and near 1 the sign of C_Q means little. Q is 2.85783 for ²H, −25.58 for ¹⁷O, 772 for ¹¹⁵In, 107 for ⁷¹Ga and 122 for ⁶⁷Zn, in mb (Pyykkö, Mol. Phys. 116, 1328, 2018), the last good to 8%. The cores are frozen, so their polarisation is left out. The atoms described are any H, any hydroxyl's O, the nearest metal to any H on metal and, where electrons are trapped, the nearby metal or pair of metals whose spheres gain most s electrons in r²SCAN. Beside an H, those must also match the metals that hold the electrons in our DFT code. If that leaves no O or no metal, the most changed one is added, which is that within 4 Å whose 1s level the defect moves most, up or down. In, Ga and Zn count as bonded to O within 2.65, 2.35 and 2.5 Å, and to H within 2.45, 2.2 and 2.25, and H to O within 1.3.", "film's_making": "The film is modelled by 8 cubic, periodic and stoichiometric cells of 168 atoms, with no surface and no hydrogen of their own. A learned potential cooled each from a melt, at 270 K/ps from 1,900 to 700 K, at no pressure. r²SCAN relaxed the cells to zero pressure, though a cube keeps a shear stress of about 1 GPa, and aged them: it put a vacancy (neutral, and +2) or a proton at each O, or a hydride beside each metal atom, relaxed, undid that and relaxed again, and kept any form that was over 0.04 eV lower with no O–O or metal–metal bond. A wider search can still find lower ones. A sputtered or ALD film isn't made so, and its structure may differ.", "known_errors": "Against PySCF's r²SCAN with all electrons in 11 small molecules, the gradients at In, Ga and Zn were on average 10 to 12% too small with the usual potentials, and 2 to 4% with semicore ones, which free the next s and p shells. With either they were about 4% too small at O, and 3% too large at H. In four cells of amorphous InGaZnO₄, semicore potentials raised In's by 10%, Ga's by 9% and Zn's by 4%. No value here is corrected for that. In five defects' cells with the usual potentials, a cutoff of 600 eV or four k-points moved an element's in r²SCAN by under 1% on average. No larger cell was tried, and no second code has repeated a film.", "lab_check": "Against seven measured couplings of Zn, Ga and O in crystalline oxides and hydroxides, r²SCAN's median miss was 20%, which misses our bar of 15%, LAK's 20% and HSE06's 18%. r²SCAN's were 20 to 26% too small at three Ga, 43% at the one Zn, and up to 17% too large at three O. With semicore potentials, which we tried afterwards, its median miss was 18%. We found none at In or H, or in a film.", "series": "Quadrupole couplings: pairs of H in oxygen vacancies in amorphous InGaZnO₄ (cooled at 270 K/ps)", "cell": {"name": "cell 2, site 133", "atoms_with_no_defect": "In24 Ga24 Zn24 O96", "side_Å": 13.05, "film's_density_g/cm³": 5.75}, "charge": "+2", "hydrogen_is": "one H on metal and a hydroxyl", "metals_about_the_vacant_site_in_the_perfect_film": "InGaZn2", "atoms_within_4_Å_of_the_defect_or_described_below,_by_their_numbers_in_this_cell,_xyz_in_Å": "the vacant site: 0.80 0.18 -0.38; H 167: 0.00 0.00 0.00; H 168: 2.80 1.60 -3.80; O 98: 3.37 1.42 -3.03; Zn 51: -0.07 1.13 1.26; Ga 46: -0.29 -0.45 -1.62; O 142: 2.32 -0.39 -1.21; O 166: 1.92 3.01 -4.63; O 148: 2.15 0.04 -5.03; Zn 53: 4.15 3.29 -3.12; In 1: 1.98 1.91 -1.39; Zn 56: 1.84 -2.05 -0.16; O 140: 0.23 1.31 -2.50; O 127: 0.06 -2.32 -0.93; O 114: 0.87 2.63 0.35; In 15: 2.38 -1.01 -3.23; In 10: 0.65 1.43 -5.45; O 85: -2.06 0.14 -1.81; O 77: -1.91 0.98 1.76; Zn 49: 5.00 -0.26 -4.78; In 18: 3.38 3.55 -6.10; O 81: 1.33 0.89 2.70; O 138: 3.07 3.84 -1.49; In 22: -3.11 1.04 -0.11; Zn 57: 4.07 -0.12 -0.30; O 118: 0.24 -1.39 -3.22; O 73: 3.66 1.78 0.16; Zn 61: 1.32 -1.09 2.84; O 137: 4.41 4.52 -4.50; O 165: 2.59 -1.96 1.66; Zn 60: -2.43 -0.99 2.26; O 156: -1.98 2.72 -1.20; O 83: 4.30 -1.70 -3.77; O 90: -2.03 -2.66 1.42; O 115: -0.67 -1.35 3.35; In 23: 2.56 2.56 1.81; O 161: 5.86 2.85 -2.14; O 93: 2.67 1.78 5.54; O 163: 5.23 2.51 -6.50; In 17: 0.27 4.35 -4.40; O 96: 6.46 0.81 -4.38; Ga 42: -1.63 1.89 -2.87; In 7: 2.41 -0.86 6.19", "nuclei": [{"nucleus": "²H of atom 167", "is": "an H on metal", "neighbours_(and_how_many_O_each_metal_has)": "Zn at 1.69 Å (3 O), Ga at 1.71 Å (4 O); nearest O at 2.50 and 2.65 Å", "C_Q_MHz": {"r²SCAN": 0.082, "LAK": 0.084, "HSE06": 0.085}, "η": {"r²SCAN": 0.1, "LAK": 0.1, "HSE06": 0.1}}, {"nucleus": "²H of atom 168", "is": "a hydroxyl's H", "neighbours_(and_how_many_O_each_metal_has)": "nearest O at 0.978 and 1.86 Å; its O has Zn at 2.03 Å (4 O), In at 2.21 Å (6 O), In at 2.62 Å (6 O)", "C_Q_MHz": {"r²SCAN": 0.256, "LAK": 0.255, "HSE06": 0.258}, "η": {"r²SCAN": 0.06, "LAK": 0.06, "HSE06": 0.06}}, {"nucleus": "¹⁷O of atom 98", "is": "a hydroxyl's O", "neighbours_(and_how_many_O_each_metal_has)": "Zn at 2.03 Å (4 O), In at 2.21 Å (6 O), In at 2.62 Å (6 O); H at 0.978 Å", "from_the_defect_Å": 0.98, "in_the_perfect_film": "Zn at 2.07 Å (5 O), In at 2.09 Å (6 O), In at 2.18 Å (6 O), Zn at 2.19 Å (5 O)", "moved_from_there_Å": 0.65, "in_the_perfect_film_in_r²SCAN": {"C_Q_MHz": 3.2, "η": 0.24}, "C_Q_MHz": {"r²SCAN": -4.12, "LAK": -4.47, "HSE06": -4.13}, "η": {"r²SCAN": 0.28, "LAK": 0.26, "HSE06": 0.28}}, {"nucleus": "⁶⁷Zn of atom 51", "is": "the nearest metal to an H on metal", "neighbours": "O at 1.91, 1.99 and 2.03 Å; H at 1.69 Å; nearest metal In at 3.05 Å", "from_the_defect_Å": 1.69, "in_the_perfect_film": "O at 1.90, 1.98, 2.02 and 2.05 Å; nearest metal In at 2.98 Å", "moved_from_there_Å": 0.12, "in_the_perfect_film_in_r²SCAN": {"C_Q_MHz": -19.5, "η": 0.67}, "C_Q_MHz": {"r²SCAN": -20.3, "LAK": -20.4, "HSE06": -21.0}, "η": {"r²SCAN": 0.6, "LAK": 0.61, "HSE06": 0.59}}], "other_atoms_within_4_Å": {"columns": "the atom (and its neighbours), its distance from the defect in Å, C_Q in MHz in the perfect film in r²SCAN, the same here in r²SCAN, LAK and HSE06, and η here in r²SCAN", "rows": ["Ga 46 (4 O and 1 H, was 4 O) 1.71 23.5 15.2 15.3 15.4 0.41", "O 142 (In2Zn2, was InZn2) 1.82 1.73 -2.27 -2.17 -2.35 0.96", "O 166 (In3, was In3Zn) 1.86 -3.35 4.02 3.89 4.15 0.51", "O 148 (In3) 2.09 4.54 4.40 4.03 4.69 0.38", "Zn 53 (4 O, was 5 O) 2.27 -18.7 -23.9 -24.2 -25.0 0.52", "In 1 (6 O) 2.33 -239 191 187 200 0.21", "Zn 56 (4 O) 2.47 25.8 -19.5 -19.8 -20.4 0.45", "O 140 (InGa2, was In2Ga) 2.48 4.29 4.65 4.45 4.83 0.77", "O 127 (InGa2Zn) 2.51 1.78 1.96 1.89 1.95 0.12", "O 114 (In3Zn) 2.56 2.76 1.90 1.77 2.04 0.57", "In 15 (6 O) 2.70 -270 248 247 258 0.35", "In 10 (5 O, was 6 O) 2.71 206 326 323 340 0.09", "O 85 (InGa2Zn, was InGaZn) 2.75 -4.05 3.19 3.03 3.29 0.55", "O 77 (InGaZn2) 2.78 2.81 2.99 2.83 3.11 0.90", "Zn 49 (3 O) 3.05 53.2 47.8 48.7 48.3 0.49", "In 18 (5 O) 3.07 188 -135 -134 -146 0.49", "O 81 (InGaZn2) 3.14 3.12 2.05 -1.86 2.20 0.89", "O 138 (InGaZn2) 3.23 2.87 -2.89 -2.74 -3.02 0.92", "In 22 (6 O) 3.28 -144 -149 -146 -156 0.37", "Zn 57 (4 O, was 5 O) 3.28 -21.7 21.3 21.7 21.4 0.41", "O 118 (In2Ga2) 3.30 2.84 2.59 2.46 2.68 0.70", "O 73 (In2Zn2) 3.32 4.35 2.53 2.43 2.53 0.39", "Zn 61 (4 O) 3.32 20.5 22.5 22.9 22.8 0.10", "O 137 (In2Zn, was In2Zn2) 3.41 3.41 4.47 4.10 4.73 0.44", "O 165 (Zn4) 3.45 2.89 4.09 3.88 4.23 0.53", "Zn 60 (5 O, was 4 O) 3.46 23.2 -27.6 -28.0 -29.0 0.49", "O 156 (In2GaZn) 3.57 2.57 2.42 2.28 2.56 0.76", "O 83 (In3Zn) 3.63 2.04 1.99 1.89 2.04 0.46", "O 90 (InGaZn2) 3.64 3.57 3.90 3.61 4.07 0.49", "O 115 (GaZn3, was GaZn2) 3.68 3.52 -3.93 -3.83 -4.05 0.49", "In 23 (6 O) 3.69 115 169 166 180 0.71", "O 161 (Zn4) 3.70 -2.81 2.31 2.17 2.40 0.68", "O 93 (In2Ga, was In3Ga) 3.72 3.59 4.16 3.97 4.33 0.52", "O 163 (In2Ga) 3.74 4.68 4.92 4.48 5.21 0.48", "In 17 (5 O) 3.78 221 -193 -189 -207 0.87", "O 96 (GaZn2) 3.80 4.43 4.28 3.90 4.46 0.52", "Ga 42 (5 O, was 4 O) 3.81 12.5 -11.6 -11.6 -12.0 0.27", "In 7 (5 O, was 6 O) 3.95 -338 -314 -313 -334 0.49"]}, "run_times": ["r²SCAN ground state, with core levels and field gradients, in VASP, 2 runs (168 to 169 atoms): 799 to 1,228 s each on 16 vCPUs (AMD EPYC).", "LAK ground state, with core levels and field gradients, in VASP (169 atoms): 811 s on 16 vCPUs (AMD EPYC).", "HSE06 ground state, with core levels and field gradients, in VASP (169 atoms): 3,422 s on 16 vCPUs (Intel Xeon)."]}